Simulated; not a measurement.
{"formula": "ZrGeTe4", "space_group": "Cmc2_1", "property": "point defect", "of": {"defect": "As on Te's site", "site": ["Te", "4a", 0, 0.4815, 0.4698]}, "method": {"name": "r²SCAN+rVV10 supercell at one k-point, searched from several starting structures in PBEsol, corrected for its size, and set against HSE06's band edges", "program": "VASP 6.6.1, with our DFT code for the band edges and the permittivity, and pydefect 0.10.1 for the correction", "known_error": "Twenty-four acceptors' levels were 0.26 eV from measured ones on average, and mostly too deep; formation energies were 0.5 eV off for Schottky and Frenkel pairs, nearly all in halides, and a like calculation of neutral oxygen vacancies was 0.8 eV off."}, "notes": ["Charges from +1 to −3 were calculated, in a supercell of 48 atoms whose images lie 10.1 Å apart. There, at one mean-value k-point, away from Γ, VASP relaxed 18 defect structures with PBEsol, and then, with r²SCAN+rVV10, the best at each charge that the defect held. A relaxation stops, often at its first step in the second functional, once it is predicted to gain under 4 meV more in the first or 8 meV in the second, and that gain is counted. One that runs out of steps may have up to 50 meV left. The size correction (after Kumagai and Oba) uses a static permittivity of 11 to 21 by axis. Of three sites it is on the one that is lowest at a charge of −1, by 0.31 and 0.45 eV in PBEsol. Its other charges were started only there, and on another site its levels may differ. Of the four sites that Te has, only three were calculated."], "caution": "Some of these results are doubtful; see the notes after them.", "values": {"host_band_gap_eV": 0.75, "stable_charges": [0, -1], "transition_levels": [{"charges": "0/-1", "above_valence_band_eV": 0.02, "below_conduction_band_eV": 0.72, "kind": "shallow acceptor"}], "formation_energy_with_fermi_level_at_valence_band_top_eV": {"0": 0.76, "-1": 0.79, "-3": 2.85}, "formation_energy_with_fermi_level_in_mid_gap_eV": 0.41, "growth_for_these_energies": {"favours_the_defect": "most", "chemical_potentials_from_elements_at_0_K_eV": {"As": 0.0, "Te": -0.11}, "in_equilibrium_with": ["solid GeAs₂ from the Materials Project", "solid ZrAsTe (structure by analogy)"]}}, "structure": {"cell": {"a": 4.007, "b": 16.194, "c": 11.078}, "sites": [["Zr", "4a", 0, 0.1529, 0], ["Ge", "4a", 0, 0.2716, 0.1911], ["Te", "4a", 0, 0.1208, 0.7264], ["Te", "4a", 0, 0.2217, 0.4233], ["Te", "4a", 0, 0.3994, 0.6859], ["Te", "4a", 0, 0.4815, 0.4698]], "relaxed_in": "r²SCAN+rVV10", "starting_structure": "a measured one from the Crystallography Open Database"}, "ground_state": {"method": "r²SCAN+rVV10", "program": "our DFT code", "energy_above_hull_meV_per_atom": 0, "magnetic_order": "none"}, "notes_on_the_results": {"notes": ["Aligned by the mean electrostatic potential, HSE06's valence-band top lies 0.15 eV below r²SCAN+rVV10's, and its conduction-band bottom 0.15 eV above r²SCAN+rVV10's, whose gap is 0.45 eV with the supercell's settings. These values leave out spin–orbit coupling, which narrows the ground state's gap by 0.09 eV. Unless it is said below, a deep level stays put while those edges move, so its depth changes by that edge's shift.", "The level (0/−1) is shallow: no deeper state of its hole was found by a search that began in PBEsol, and a hydrogen-like model with a calculated band mass of 0.42 free-electron masses binds it by roughly 0.022 eV.", "At a charge of −1, it has 1 Te at 2.60 Å and 2 Zr at 2.74 Å, where Te had 1 Te at 2.74 Å and 2 Zr at 2.98 Å, and lies 0.3 Å off the site.", "At a charge of −3, where it isn't stable, the last carriers may be the band's own, which only so small a cell holds near the defect. Only the nearest neighbours are listed, so longer bonds may be left out.", "The remaining notes are on the crystal's structure and ground state.", "In r²SCAN+rVV10, a gap as narrow as this crystal's is often half the real one, or less."]}, "run_times": {"this_property": ["Our DFT code, r²SCAN single point, 2 runs (12 atoms): 9 s (24 k-points) and 18 s (120 k-points) on 4 vCPUs (AMD EPYC).", "Our DFT code, r²SCAN single point with band energies (12 atoms, 81 k-points, bands at 100 k-points): 24 s on 16 vCPUs (AMD EPYC).", "Our DFT code, r²SCAN single point with band energies (12 atoms, 81 k-points, bands at 18 k-points): 30 s on 4 vCPUs (AMD EPYC).", "Our DFT code, HSE06 single point with band energies (12 atoms, 81 k-points, bands at 4 k-points): 2.9 min on 32 vCPUs (AMD EPYC).", "Our DFT code, r²SCAN single point with band energies (12 atoms, 81 k-points, bands at 4 k-points): 23 s on 4 vCPUs (AMD EPYC).", "Our DFT code, r²SCAN DFPT Γ-point phonons, permittivity and Born charges with their ground state (12 atoms, 120 k-points, further k-points of its own for the field's response): 3.2 min on 16 vCPUs (AMD EPYC).", "pydefect, finite-size charge corrections, 18 runs: 2 to 3 s each on 4 vCPUs (AMD EPYC), summing to 40 s.", "Its runs, timed or not, include those on the perfect crystal, and any on an element, but not those behind its hull of competing phases."]}}